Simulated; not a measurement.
{"formula": "Eu2H2BrCl", "space_group": "P4mm", "property": "relaxed structure and formation energy", "method": {"name": "r²SCAN", "program": "dft", "known_error": "On oxides and halides in our tests, it missed measured formation enthalpies by 0.07 eV per atom and volumes by 1% on average. Its competing phases and elements may have used any of our builds. Put on one zero, their energies agreed within 0.13 meV per atom in nine of ten, but about one magnetic run in fifty ended in another state."}, "notes": ["A learned potential took the relaxation's first steps, and DFT finished it. No distortion of lower symmetry was looked for, except any that an order of spins or orbitals brings, so the crystal may be unstable against one.", "The hull is built from a list of measured and predicted phases of these elements, in the same method. Most of those were relaxed by a learned potential and then loosely by DFT, which in a few left the potential's cell as it was.", "The formation energy leaves out zero-point energy, which matters with so much hydrogen.", "A label such as Eu1 counts that element's sites, in the structure's order.", "Our list of phases has no other structure of this formula, so none was compared.", "r²SCAN can make the volume of a compound of divalent Eu 5% too small.", "r²SCAN can choose the wrong magnetic order, or give one to a crystal that really has none."], "values": {"formation_energy_eV_per_atom": -1.663, "energy_above_hull_meV_per_atom": 6, "cohesive_energy_eV_per_atom": 3.61, "band_gap_eV": 0.6, "gap_is_direct": false, "least_direct_gap_eV": 0.61, "density_g_per_cm3": 5.89, "volume_Å3_per_atom": 19.78, "magnetic_order": "ferromagnetic", "kind_of_order_is_decided_in_this_method": true, "net_moment_μB_per_formula_unit": 14.0, "dimensions_of_bonding": 3, "is_polar": true, "nearest_neighbours_Å": {"Eu–H": 2.43, "Eu–Cl": 3.04, "Eu–Br": 3.13}, "neighbours": {"Eu1": "4 H at 2.47 Å, 4 Cl at 3.04 Å and 1 Br at 3.22 Å [1 more Br at 3.97 Å]", "Eu2": "4 H at 2.43 Å, 4 Br at 3.13 Å and 1 Cl at 3.46 Å [1 more Cl at 3.74 Å]", "H": "4 Eu (2 at 2.43 and 2 at 2.47 Å)", "Br": "5 Eu (4 at 3.13 and 1 at 3.22 Å)", "Cl": "5 Eu (4 at 3.04 and 1 at 3.46 Å)"}, "shortest_distances_of_other_pairs_Å": {"Eu–Eu": 3.97}, "lowest_mixture_of_other_formulas": [{"formula": "EuHBr", "space_group": "P4/nmm", "share_of_atoms": 0.5, "formation_energy_eV_per_atom": -1.562, "structure_is_by_analogy": true}, {"formula": "EuHCl", "space_group": "P4/nmm", "share_of_atoms": 0.5, "formation_energy_eV_per_atom": -1.776, "structure_is_from": "the Materials Project"}], "energy_above_that_mixture_meV_per_atom": 6}, "structure": {"cell": {"a": 4.062, "c": 7.192}, "sites": [["Eu", "1a", 0, 0, 0], ["Eu", "1b", 0.5, 0.5, 0.3803], ["H", "2c", 0.5, 0, 0.1949], ["Br", "1a", 0, 0, 0.5525], ["Cl", "1b", 0.5, 0.5, 0.8607]], "relaxed_in": "r²SCAN", "before_relaxation": {"source": "a calculated one from the Open Quantum Materials Database", "space_group": "P4mm", "cell": {"a": 3.997, "c": 7.118}, "sites": [["Eu", "1a", 0, 0, 0], ["Eu", "1b", 0.5, 0.5, 0.3755], ["H", "2c", 0.5, 0, 0.1946], ["Br", "1a", 0, 0, 0.5489], ["Cl", "1b", 0.5, 0.5, 0.8731]]}}, "notes_on_the_results": {"notes": ["Through its 4 H, 1 Br and 4 Cl, Eu1 shares faces with 4 Eu, edges with 8 Eu, and corners with 4 Eu. Through its 4 H, 4 Br and 1 Cl, Eu2 shares faces with 4 Eu, edges with 8 Eu, and corners with 4 Eu.", "The formation energy is relative to distorted bcc Eu (antiferromagnetic in r²SCAN), H₂ molecules, solid Br₂ and Cl₂ molecules.", "The band gap is indirect, from a point near k = (0.31, 0.04, 0) to Z. Both edges of the gap belong to the majority spin. The least direct gap within one spin lies at Z. r²SCAN puts europium's filled 4f states too high, so the real gap may be much wider than r²SCAN's. Here k is in the reciprocal axes of the conventional cell."]}, "run_times": {"relaxation_and_ground_state": ["The learned potential PET-OMat, first guess at the structure, which DFT may not use (6 atoms): 8 s on 4 vCPUs (Intel Xeon).", "r²SCAN single point, 18 runs (spin-polarised): from 14 s (6 atoms, 108 k-points, light settings) to 50 s (24 atoms, 32 k-points, light settings) on 4 vCPUs (Intel Xeon), summing to 6.9 min.", "r²SCAN single point, 4 runs (spin-polarised): from 12 s (24 atoms, 36 k-points, light settings) to 59 s (24 atoms, 216 k-points) on 16 vCPUs, summing to 1.9 min.", "r²SCAN relaxation (6 atoms, 150 k-points, spin-polarised, 6 steps): 39 s on 4 vCPUs (Intel Xeon).", "r²SCAN single point with band energies (6 atoms, 864 k-points, bands at 124 k-points, spin-polarised): 25 s on 16 vCPUs (Intel Xeon).", "r²SCAN single point with band energies (6 atoms, 864 k-points, bands at 38 k-points, spin-polarised): 59 s on 4 vCPUs (Intel Xeon).", "Together these used 72 vCPU-minutes."]}}